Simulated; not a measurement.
{"formula": "Ca4Cu3Ge", "space_group": "Pmm2", "property": "orbital make-up of the electronic states", "method": {"name": "r²SCAN, with Löwdin's projections of the states", "program": "our DFT code", "known_error": "In our tests on 61 crystals, our DFT code and VASP agreed within 0.05 eV on a centre and 1 point on a share nine times in ten, but another choice of orbitals often changes a share by 10 to 60% of itself, and typically moves a centre by 0.1 eV, or by 0.3 for an early metal's d and 0.7 for a metal's p."}, "notes": ["Our DFT code projects the states on free atoms' orbitals, made orthogonal by Löwdin's method, and our own script averages over energy, so counts and shares are approximate.", "A shell's centre is the mean energy of the middle 80% of its filled states, over all its element's atoms, and its marks are the means around their 10% and 90% points. Its count includes its share of the bonds, so a formally empty shell has one too.", "Energies are from the Fermi level, and states are counted down to −12 eV, or −17 for Ge 4s and Ge 4p. A shell may have gaps between its marks, so its centre is a mean and needn't be a level. Weight in a distant band can pull a mark far out, and the centre too.", "Densities of states are of both spins, and are converged to about 5%, except beside narrow peaks and in dips. Those at the Fermi level are averaged over about 0.1 eV, so beside a steep edge they take in its tail.", "The rest of the states lies in shells that aren't named, such as most elements' outer s, or in no orbital, as between the atoms. Most metals' empty p shells aren't projected on, so their neighbours' counts and shares take in part of that weight.", "The empty d shell of Ca is projected on for the shares, and not for the counts.", "The d shell of Ca is wide enough to take in part of the neighbours' states, so its weight at the Fermi level can be too high."], "structure": {"cell": {"a": 4.271, "b": 4.39, "c": 10.306}, "sites": [["Ca", "1a", 0, 0, 0], ["Ca", "1b", 0, 0.5, 0.4958], ["Ca", "1c", 0.5, 0, 0.2823], ["Ca", "1d", 0.5, 0.5, 0.784], ["Cu", "1a", 0, 0, 0.6934], ["Cu", "1b", 0, 0.5, 0.1924], ["Cu", "1c", 0.5, 0, 0.5853], ["Ge", "1d", 0.5, 0.5, 0.0845]], "relaxed_in": "r²SCAN", "starting_structure": "a calculated one from the Alexandria database"}, "values": {"filled_shells": {"Cu 3d": {"electrons_per_atom": 9.8, "centre_eV": -3.05, "lower_mark_eV": -3.6, "upper_mark_eV": -2.3}, "Ge 4s": {"electrons_per_atom": 1.7, "centre_eV": -8.29, "lower_mark_eV": -9.1, "upper_mark_eV": -3.8}, "Ge 4p": {"electrons_per_atom": 4.2, "centre_eV": -2.0, "lower_mark_eV": -4.1, "upper_mark_eV": -0.4}}, "states_at_the_fermi_level_per_eV_per_atom": 0.51, "mean_states_per_eV_per_atom_in_ranges_from_the_fermi_level": {"−1.5 to 0 eV": 0.47, "−0.3 to 0 eV": 0.55, "0 to 0.3 eV": 0.56, "0 to 1.5 eV": 0.65}, "shares_at_the_fermi_level_percent": {"Ca 3d": 46, "Ge 4p": 10, "Cu 3d": 5, "the rest": 39}, "states_at_the_fermi_level_per_eV_per_atom_of_its_element": {"Ca 3d": 0.46, "Cu 3d": 0.064, "Ge 4s": 0.019, "Ge 4p": 0.42}}, "ground_state": {"method": "r²SCAN", "program": "our DFT code", "energy_above_hull_meV_per_atom": 77, "magnetic_order": "none"}, "notes_on_the_results": {"notes": ["Within 1.5 eV of the Fermi level the density of states, per eV and atom and averaged over about 0.1 eV, is highest (1.10) at the upper end of that range. Within 1.5 eV of the Fermi level it is lowest (0.38) at −0.40 eV."]}, "run_times": {"this_property": ["Our DFT code, r²SCAN single point with density of states, 2 runs (8 atoms, 256 k-points, 1,575-point k-mesh for the density of states): 45 to 46 s each on 16 vCPUs (AMD EPYC).", "Of these, the runs added for the analysis of the shells (methods run: r²SCAN) used 12 vCPU-minutes.", "Of these, the runs added for the analysis of the Fermi level (methods run: r²SCAN) used 12 vCPU-minutes.", "A calculation may also rest on runs that weren't added for it."]}}